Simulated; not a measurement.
{"formula": "Mn2HfTiO6", "space_group": "R3", "property": "band gap", "method": {"name": "HSE06, without phonons or spin–orbit coupling, but for the values that name the coupling", "program": "dft", "known_error": "In our tests on 44 magnetic insulators of 3d metals, HSE06 missed the measured gap, mostly an edge of absorption, by 0.7 eV on average, and was usually too wide."}, "notes": ["The least direct gap is taken within one spin.", "HSE06's band edges were sought on its k-mesh, at points where the ground state's bands lie at or near their edges, and where its own levels pointed to a narrower gap. So a place that symmetry doesn't fix is usually taken from those bands, and is only rough.", "Excitations within a partly filled d shell can absorb light far below this gap.", "That is with the moments along c, and is only an estimate, since a magnet's band edges may be other states in the two methods.", "Coordinates of k are in the reciprocal axes of the conventional cell.", "The remaining notes are on the crystal's structure and ground state.", "r²SCAN+U can choose the wrong magnetic order, or give one to a crystal that really has none."], "structure": {"cell": {"a": 5.298, "c": 14.039}, "sites": [["Mn", "3a", 0, 0, 0], ["Mn", "3a", 0, 0, 0.4982], ["Hf", "3a", 0, 0, 0.7177], ["Ti", "3a", 0, 0, 0.2178], ["O", "9b", 0.0483, 0.3365, 0.2829], ["O", "9b", 0.0561, 0.6976, 0.7864]], "relaxed_in": "r²SCAN+U (U = 1.7 eV on Mn and 1.4 eV on Ti)", "starting_structure": "a calculated one from the Alexandria database"}, "values": {"band_gap_eV": 3.57, "gap_type": "between opposite spins", "valence_top_at": "near k = (0, 0, 0.16)", "conduction_bottom_at": "zone-boundary point k = (0, 0.5, 1)", "least_direct_gap_eV": 3.67, "least_direct_gap_at": "near k = (0.12, 0, 0.14)", "band_gap_with_spin_orbit_eV": 3.57, "sizes_of_the_largest_moments_within_atomic_spheres_μB": {"Mn": 4.2}}, "ground_state": {"method": "r²SCAN+U", "program": "dft", "energy_above_hull_meV_per_atom": 36, "band_gap_eV": 2.56, "band_gap_with_spin_orbit_eV": 2.56, "magnetic_order": "ferrimagnetic"}, "notes_on_the_results": {"notes": ["The valence top is in the spin of the negative moments, and the conduction bottom in the other.", "Spin–orbit coupling doesn't change the gap in r²SCAN+U on this structure, and so is taken not to change HSE06's.", "The remaining notes are on the crystal's structure and ground state.", "Its opposed Mn moments are equal, as in an antiferromagnet, and it counts as ferrimagnetic only because no symmetry relates their sites."]}, "run_times": {"this_property": ["HSE06 single point with band energies (10 atoms, 4×4×4 k-mesh, bands at 5 k-points, spin-polarised): 38 s on 16 vCPUs (AMD EPYC)."]}}